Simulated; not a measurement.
{"formula": "Ba3Te2O9", "space_group": "P6_3/mmc", "property": "phonon spectrum", "method": {"name": "harmonic phonons by finite displacements in r²SCAN", "program": "The DFT code for the forces and phonopy 4.13 for the interpolation, with our own scripts for the force constants and sums", "known_error": "In our tests of r²SCAN on insulators without moments, the highest optical frequency at Γ, without any longitudinal shift, was typically 1.3% from the measured one (91 crystals) and the entropy at 298 K 1.2% (62), with nine in ten within about 6 and 4%, but one soft polar mode was 30% too low."}, "notes": ["The force constants are from frozen waves at 4 distinct wavevectors, on a superlattice that is at least 11 Å across.", "The LO–TO splitting is from Born charges and ε∞ found by perturbation theory with r²SCAN.", "The sums over the modes are given whether or not the crystal survives to each temperature, and leave out anharmonicity and thermal expansion.", "An instability between the calculated wavevectors could be missed, as could a weak one to a uniform strain.", "The Debye temperature is that of a Debye spectrum with the same mean frequency, and can lie far from the usual one, which rests on the sound waves.", "The dispersion's lines are in the reciprocal axes of the conventional cell, and run from Γ up to the wave that doubles the primitive cell. A point with * is interpolated, which is least sure for the lowest branches, and can make a real mode imaginary. At ζ = 0 the longitudinal modes have their shift for that direction.", "The values leave out spin–orbit coupling.", "The remaining notes are on the crystal's structure and ground state.", "The gap in r²SCAN is typically 20 to 30% too narrow, by our tests."], "values": {"has_imaginary_modes": false, "highest_frequency_cm-1": 764, "optical_frequencies_at_gamma_cm-1": [51, 51, 54, 54, 60, 72, 81, 87, 87, 91, 92, 99, 99, 102, 103, 103, 106, 106, 106, 113, 118, 118, 119, 129, 129, 130, 130, 142, 170, 202, 202, 216, 216, 227, 227, 235, 235, 261, 264, 273, 277, 296, 296, 303, 303, 310, 331, 331, 339, 339, 410, 424, 430, 430, 430, 430, 438, 444, 444, 444, 444, 515, 519, 519, 519, 519, 588, 632, 632, 694, 694, 695, 695, 700, 700, 701, 701, 725, 749, 757, 764], "frequencies_at_zone_boundary_cm-1": {"A": [24, 24, 24, 24, 49, 49, 76, 76, 76, 76, 81, 81, 81, 81, 102, 102, 102, 102, 112, 112, 112, 112, 113, 113, 126, 126, 130, 130, 130, 130, 159, 159, 208, 208, 208, 208, 233, 233, 233, 233, 262, 262, 275, 275, 299, 299, 299, 299, 335, 335, 335, 335, 401, 401, 430, 430, 430, 430, 433, 433, 444, 444, 444, 444, 519, 519, 519, 519, 588, 588, 632, 632, 695, 695, 695, 695, 701, 701, 701, 701, 751, 751, 762, 762], "M": [54, 59, 60, 61, 62, 62, 63, 65, 73, 80, 84, 87, 92, 100, 101, 101, 106, 111, 119, 123, 125, 125, 128, 129, 130, 137, 142, 149, 157, 159, 184, 201, 209, 213, 216, 231, 235, 240, 255, 257, 264, 274, 279, 283, 284, 296, 299, 306, 324, 330, 331, 347, 352, 364, 406, 418, 435, 435, 446, 446, 461, 468, 478, 478, 498, 509, 517, 517, 553, 557, 623, 624, 694, 696, 701, 702, 713, 714, 729, 731, 739, 743, 751, 763], "L": [60, 60, 61, 61, 62, 62, 68, 68, 72, 72, 91, 91, 94, 94, 99, 99, 107, 107, 122, 122, 127, 127, 131, 131, 134, 134, 139, 139, 156, 156, 201, 201, 207, 207, 220, 220, 237, 237, 258, 258, 266, 266, 281, 281, 290, 290, 314, 314, 328, 328, 334, 334, 355, 355, 413, 413, 435, 435, 446, 446, 464, 464, 478, 478, 503, 503, 517, 517, 556, 556, 624, 624, 695, 695, 701, 701, 714, 714, 730, 730, 741, 741, 758, 758]}, "dispersion_cm-1": {"(ζ, 0, 0)": {"ζ = 0": [0, 0, 0, 51, 51, 54, 54, 60, 72, 81, 87, 91, 92, 99, 99, 100, 102, 103, 103, 106, 106, 106, 113, 118, 118, 119, 129, 130, 130, 142, 170, 181, 202, 202, 216, 216, 227, 227, 235, 245, 261, 264, 273, 277, 296, 296, 303, 303, 310, 331, 337, 339, 339, 410, 424, 430, 430, 430, 438, 444, 444, 444, 444, 465, 515, 519, 519, 519, 532, 588, 632, 632, 694, 694, 695, 695, 700, 701, 701, 725, 749, 757, 759, 764], "ζ = 1/4*": [32, 40, 57, 60, 60, 65, 65, 72, 79, 81, 83, 89, 93, 94, 94, 100, 103, 103, 108, 109, 111, 114, 121, 122, 131, 133, 136, 141, 143, 164, 170, 191, 203, 205, 217, 226, 229, 237, 241, 254, 267, 269, 272, 275, 291, 297, 301, 308, 316, 328, 335, 342, 347, 371, 416, 428, 432, 432, 445, 445, 452, 455, 467, 472, 507, 518, 518, 537, 542, 543, 629, 629, 694, 695, 700, 702, 704, 712, 712, 726, 746, 752, 752, 764], "ζ = 1/2": [54, 59, 60, 61, 62, 62, 63, 65, 73, 80, 84, 87, 92, 100, 101, 101, 106, 111, 119, 123, 125, 125, 128, 129, 130, 137, 142, 149, 157, 159, 184, 201, 209, 213, 216, 231, 235, 240, 255, 257, 264, 274, 279, 283, 284, 296, 299, 306, 324, 330, 331, 347, 352, 364, 406, 418, 435, 435, 446, 446, 461, 468, 478, 478, 498, 509, 517, 517, 553, 557, 623, 624, 694, 696, 701, 702, 713, 714, 729, 731, 739, 743, 751, 763]}, "(ζ, ζ, 0)": {"ζ = 0": [0, 0, 0, 51, 51, 54, 54, 60, 72, 81, 87, 91, 92, 99, 99, 100, 102, 103, 103, 106, 106, 106, 113, 118, 118, 119, 129, 130, 130, 142, 170, 181, 202, 202, 216, 216, 227, 227, 235, 245, 261, 264, 273, 277, 296, 296, 303, 303, 310, 331, 337, 339, 339, 410, 424, 430, 430, 430, 438, 444, 444, 444, 444, 465, 515, 519, 519, 519, 532, 588, 632, 632, 694, 694, 695, 695, 700, 701, 701, 725, 749, 757, 759, 764], "ζ = 1/3*": [56, 59, 60, 60, 61, 61, 67, 87, 87, 87, 94, 94, 95, 95, 96, 96, 97, 110, 115, 123, 123, 133, 134, 134, 135, 135, 135, 148, 148, 168, 188, 204, 204, 218, 229, 229, 240, 240, 254, 254, 257, 273, 281, 288, 290, 290, 305, 310, 310, 340, 340, 346, 346, 357, 402, 416, 445, 445, 449, 449, 465, 465, 474, 474, 496, 504, 515, 515, 559, 559, 622, 623, 699, 699, 699, 699, 712, 716, 738, 741, 741, 741, 748, 748], "ζ = 1/2": [54, 59, 60, 61, 62, 62, 63, 65, 73, 80, 84, 87, 92, 100, 101, 101, 106, 111, 119, 123, 125, 125, 128, 129, 130, 137, 142, 149, 157, 159, 184, 201, 209, 213, 216, 231, 235, 240, 255, 257, 264, 274, 279, 283, 284, 296, 299, 306, 324, 330, 331, 347, 352, 364, 406, 418, 435, 435, 446, 446, 461, 468, 478, 478, 498, 509, 517, 517, 553, 557, 623, 624, 694, 696, 701, 702, 713, 714, 729, 731, 739, 743, 751, 763]}, "(0, 0, ζ)": {"ζ = 0": [0, 0, 0, 51, 51, 54, 54, 60, 72, 81, 87, 87, 92, 99, 99, 102, 103, 103, 106, 106, 106, 112, 118, 118, 119, 129, 129, 130, 130, 133, 142, 170, 202, 202, 216, 216, 227, 227, 235, 235, 261, 264, 273, 277, 296, 296, 303, 303, 331, 331, 339, 339, 395, 410, 424, 430, 430, 430, 430, 438, 444, 444, 444, 444, 519, 519, 519, 519, 588, 588, 632, 632, 694, 694, 695, 695, 700, 700, 701, 701, 749, 756, 757, 764], "ζ = 1/4*": [12, 12, 26, 38, 38, 66, 66, 66, 67, 81, 84, 84, 84, 97, 100, 100, 103, 103, 108, 108, 109, 112, 116, 116, 121, 129, 129, 130, 130, 131, 148, 167, 203, 203, 213, 213, 229, 229, 235, 235, 261, 263, 274, 276, 297, 297, 302, 302, 332, 332, 338, 338, 396, 406, 427, 430, 430, 430, 430, 436, 444, 444, 444, 444, 519, 519, 519, 519, 588, 588, 632, 632, 694, 694, 695, 695, 700, 700, 701, 701, 749, 753, 759, 764], "ζ = 1/2": [24, 24, 24, 24, 49, 49, 76, 76, 76, 76, 81, 81, 81, 81, 102, 102, 102, 102, 112, 112, 112, 112, 113, 113, 126, 126, 130, 130, 130, 130, 159, 159, 208, 208, 208, 208, 233, 233, 233, 233, 262, 262, 275, 275, 299, 299, 299, 299, 335, 335, 335, 335, 401, 401, 430, 430, 430, 430, 433, 433, 444, 444, 444, 444, 519, 519, 519, 519, 588, 588, 632, 632, 695, 695, 695, 695, 701, 701, 701, 701, 751, 751, 762, 762]}}, "density_of_states": {"bin_width_cm-1": 40, "percent_of_modes": [1, 10, 14, 10, 2, 8, 6, 6, 6, 1, 4, 7, 4, 3, 0, 2, 0, 8, 6, 1]}, "mean_frequency_cm-1": 322, "mean_frequency_by_element_cm-1": {"Ba": 94, "Te": 247, "O": 415}, "debye_temperature_of_the_mean_frequency_K": 618, "widest_gap_cm-1": 62, "branch_groups": [{"branches": 64, "range_cm-1": [0, 479], "kinetic_energy_percent": {"O": 56, "Ba": 28, "Te": 16}}, {"branches": 6, "range_cm-1": [496, 588], "kinetic_energy_percent": {"O": 92}}, {"branches": 2, "range_cm-1": [622, 632], "kinetic_energy_percent": {"O": 99}}, {"branches": 12, "range_cm-1": [694, 764], "kinetic_energy_percent": {"O": 91}}], "zero_point_energy_meV_per_atom": 59.9, "vibrational_free_energy_meV_per_atom": {"50 K": 59, "100 K": 57, "200 K": 44, "298 K": 22, "600 K": -79, "1000 K": -270}, "vibrational_entropy_J_per_K_mol_atoms": {"50 K": 2.7, "100 K": 7.9, "200 K": 17.1, "298 K": 24.3, "600 K": 39.5, "1000 K": 51.7}, "isochoric_heat_capacity_J_per_K_mol_atoms": {"50 K": 5.1, "100 K": 10.1, "200 K": 16.3, "298 K": 19.7, "600 K": 23.3, "1000 K": 24.3}, "isochoric_specific_heat_at_298_K_J_per_g_K": 0.34, "mean_on_site_force_constant_N_per_m": {"Ba": 85, "Te": 748, "O": 201}, "rms_displacement_along_one_axis_at_298_K_Å": {"Ba": 0.095, "Te": 0.07, "O": 0.1}, "rms_displacement_along_one_axis_at_0_K_Å": {"Ba": 0.039, "Te": 0.031, "O": 0.06}, "rms_displacement_by_axis_at_298_K_Å": {"Ba": {"c": 0.102, "perpendicular to c": 0.091}, "Te": {"c": 0.074, "perpendicular to c": 0.068}, "O": {"c": 0.097, "perpendicular to c": 0.101}}}, "structure": {"cell": {"a": 5.88, "c": 14.359}, "sites": [["Ba", "2c", "1/3", "2/3", 0.25], ["Ba", "4f", "1/3", "2/3", 0.5608], ["Te", "4e", 0, 0, 0.1495], ["O", "6h", 0.8572, 0.7144, 0.25], ["O", "12k", 0.1634, 0.3268, 0.0911]], "relaxed_in": "r²SCAN", "starting_structure": "a measured one from the Crystallography Open Database"}, "ground_state": {"method": "r²SCAN", "program": "dft", "energy_above_hull_meV_per_atom": 0, "magnetic_order": "none"}, "notes_on_the_results": {"notes": ["The optical frequencies at Γ are without the shift of the longitudinal modes, which takes none above the highest.", "The zone's boundary is listed only where a wave doubles the cell. The softest mode there has 51% of its kinetic energy on Ba, 30% on Te and 19% on O, and moves the atoms mostly perpendicular to c."]}, "run_times": {"this_property": ["r²SCAN single point (28 atoms, 72 k-points): 27 s on 4 vCPUs (AMD EPYC).", "r²SCAN single point, 44 runs: from 20 s (28 atoms, 72 k-points) to 60 s (56 atoms, 36 k-points) on 16 vCPUs (AMD EPYC), summing to 27 min.", "r²SCAN DFPT permittivity and Born charges with their ground state (28 atoms, 32 k-points, further k-points of its own for the field's response): 25 s on 16 vCPUs (AMD EPYC).", "phonopy, phonon spectrum and thermal properties from given force constants (28 atoms): 6 s on 4 vCPUs (AMD EPYC).", "phonopy, phonon density of states from given force constants (28 atoms): 4 s on 4 vCPUs (AMD EPYC).", "phonopy, phonon dispersion from given force constants (28 atoms): 3 s on 4 vCPUs (AMD EPYC).", "Together these used 7.5 vCPU-hours."]}}